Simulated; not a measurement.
{"formula": "La2CoZnN", "space_group": "P4/mmm", "property": "orbital make-up of the electronic states", "method": {"name": "r²SCAN, with Löwdin's projections of the states", "program": "our DFT code", "known_error": "In our tests on 61 crystals, our DFT code and VASP agreed within 0.05 eV on a centre and 1 point on a share nine times in ten, but another choice of orbitals often changes a share by 10 to 60% of itself, and typically moves a centre by 0.1 eV, or by 0.3 for an early metal's d and 0.7 for a metal's p."}, "notes": ["Our DFT code projects the states on free atoms' orbitals, made orthogonal by Löwdin's method, and our own script averages over energy, so counts and shares are approximate.", "A shell's centre is the mean energy of the middle 80% of its filled states, over all its element's atoms, and its marks are the means around their 10% and 90% points. Its count includes its share of the bonds, so a formally empty shell has one too.", "What a shell has below the lowest energy that is counted, as in the 2s bands of N, O and F, is left out, so its count can be short.", "In our tests against measurement (in arXiv:1505.05245 and arXiv:2007.11150), r²SCAN put the d states of Zn and Cd 1.6 to 3.2 eV too high.", "Energies are from the Fermi level, and states are counted down to −12 eV, or −17 for Zn 3d. A shell may have gaps between its marks, so its centre is a mean and needn't be a level. Weight in a distant band can pull a mark far out, and the centre too.", "Densities of states are of both spins, and are converged to about 5%, except beside narrow peaks and in dips. Those at the Fermi level are averaged over about 0.1 eV, so beside a steep edge they take in its tail.", "The rest of the states lies in shells that aren't named, such as most elements' outer s, or in no orbital, as between the atoms. Most metals' empty p shells aren't projected on, so their neighbours' counts and shares take in part of that weight.", "The d shell of La is wide enough to take in part of the neighbours' states, so its weight in the filled states and at the Fermi level can be too high.", "The f shell of La is empty in the free atom, so its count is mixed in from other states, and its weight in the filled states and at the Fermi level depends much on the projection.", "The remaining notes are on the crystal's structure and ground state.", "r²SCAN can give a metal moments that are too large, or that the real one lacks, and can choose the wrong order.", "r²SCAN puts the magnetic metals Cr, Fe and Co too low in energy beside many of their compounds, so this crystal's energy above the hull may be too high."], "values": {"filled_shells": {"La 5d": {"electrons_per_atom": 2.3, "centre_eV": -1.98, "lower_mark_eV": -4.7, "upper_mark_eV": -0.3}, "La 4f": {"electrons_per_atom": 0.2, "centre_eV": -1.59, "lower_mark_eV": -4.5, "upper_mark_eV": -0.2}, "Co 3d": {"electrons_per_atom": 7.5, "centre_eV": -2.35, "lower_mark_eV": -4.7, "upper_mark_eV": -0.7}, "Zn 3d": {"electrons_per_atom": 9.9, "centre_eV": -7.29, "lower_mark_eV": -7.3, "upper_mark_eV": -7.2}, "N 2p": {"electrons_per_atom": 4.1, "centre_eV": -4.13, "lower_mark_eV": -6.0, "upper_mark_eV": -1.8}}, "states_at_the_fermi_level_per_eV_per_atom": 0.49, "mean_states_per_eV_per_atom_in_ranges_from_the_fermi_level": {"−1.5 to 0 eV": 0.8, "−0.3 to 0 eV": 0.57, "0 to 0.3 eV": 0.43, "0 to 1.5 eV": 0.75}, "shares_at_the_fermi_level_percent": {"La 5d": 46, "Co 3d": 23, "La 4f": 7, "N 2p": 2, "the rest": 21}, "states_at_the_fermi_level_per_eV_per_atom_of_its_element": {"La 5d": 0.56, "La 4f": 0.09, "Co 3d": 0.56, "Zn 3d": 0.011, "N 2p": 0.06}}, "structure": {"cell": {"a": 5.272, "c": 3.672}, "sites": [["La", "2e", 0, 0.5, 0.5], ["Co", "1a", 0, 0, 0], ["Zn", "1c", 0.5, 0.5, 0], ["N", "1b", 0, 0, 0.5]], "relaxed_in": "r²SCAN", "starting_structure": "a calculated one from the Alexandria database"}, "ground_state": {"method": "r²SCAN", "program": "our DFT code", "energy_above_hull_meV_per_atom": 111, "magnetic_order": "ferromagnetic"}, "notes_on_the_results": {"notes": ["Within 1.5 eV of the Fermi level the density of states, per eV and atom and averaged over about 0.1 eV, is highest (1.09) at the upper end of that range. Within 1.5 eV of the Fermi level it is lowest (0.42) at +0.20 eV."]}, "run_times": {"this_property": ["Our DFT code, r²SCAN single point with density of states (5 atoms, 490 k-points, 3,042-point k-mesh for the density of states, spin-polarised): 16 s on 16 vCPUs (AMD EPYC)."]}}